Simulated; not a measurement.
{"formula": "NbSeSCl2", "space_group": "P-1", "property": "electric field gradients and quadrupole couplings", "method": {"name": "r²SCAN+rVV10", "program": "dft", "known_error": "In our tests on 74 crystals, 83 quadrupole couplings of various elements lay typically 10% from the measured ones, and within 25% four times in five, though small ones can be far off."}, "notes": ["The gradients are for atoms at rest. Vzz is the tensor's principal value of largest size. A coupling is the size of eQVzz/h, for the isotope's tabulated quadrupole moment Q (Stone, IAEA, INDC(NDS)-0833, 2021). A site's number counts its element's sites in the structure's order.", "The remaining notes are on the crystal's structure and ground state.", "The gap in r²SCAN+rVV10 is typically 20 to 30% too narrow, by our tests."], "caution": "Some of these results are doubtful; see the notes after them.", "structure": {"cell": {"a": 6.29, "b": 6.442, "c": 7.3, "alpha": 67.18, "beta": 67.19, "gamma": 60.82}, "sites": [["Nb", "2i", 0.1275, 0.2433, -0.0001], ["Se", "2i", 0.0754, 0.6003, 0.6644], ["S", "2i", 0.2535, 0.4619, 0.1281], ["Cl", "2i", 0.1707, 0.9802, 0.7809], ["Cl", "2i", 0.4155, 0.8526, 0.2197]], "relaxed_in": "r²SCAN+rVV10", "starting_structure": "a calculated one, made by putting other elements into a structure from the Materials Project or the Crystallography Open Database and relaxing it with the learned potential PET-OMat"}, "values": {"sites": {"Nb": {"Vzz_1e21_V_per_m2": 7.51, "asymmetry": 0.2, "isotope": "93Nb", "quadrupole_coupling_size_MHz": 58.1, "highest_NQR_line_MHz": 9.65}, "Se": {"Vzz_1e21_V_per_m2": 43.1, "asymmetry": 0.26}, "S": {"Vzz_1e21_V_per_m2": 18.5, "asymmetry": 0.15, "isotope": "33S", "quadrupole_coupling_size_MHz": 31.0, "highest_NQR_line_MHz": 15.6}, "Cl1": {"Vzz_1e21_V_per_m2": -11.5, "asymmetry": 0.98, "isotope": "35Cl", "quadrupole_coupling_size_MHz": 22.8, "highest_NQR_line_MHz": 13.1}, "Cl2": {"Vzz_1e21_V_per_m2": -11.9, "asymmetry": 0.9, "Vzz_axis": "at 87° to its shortest bond (to Nb)", "isotope": "35Cl", "quadrupole_coupling_size_MHz": 23.4, "highest_NQR_line_MHz": 13.2}}}, "ground_state": {"method": "r²SCAN+rVV10", "program": "dft", "energy_above_hull_meV_per_atom": 1, "magnetic_order": "none"}, "notes_on_the_results": {"notes": ["By Löwdin's projections, Cl1's p orbital along the axis of Vzz holds 1.93 electrons, and the two across it 1.74 each on average; Cl2's p orbital along the axis of Vzz holds 1.93 electrons, and the two across it 1.74 each on average. These counts move charge from anions to cations, so they compare only between sites with like neighbours, and to about 0.03 electron. In our tests an imbalance of under 0.2 electron followed the gradient poorly.", "Where the asymmetry is near 1, Vzz's sign and axis say little."]}, "run_times": {"this_property": ["r²SCAN+rVV10 single point with electric field gradients (10 atoms, 180 k-points): 14 s on 16 vCPUs (Intel Xeon).", "r²SCAN+rVV10 single point (10 atoms, 180 k-points): 17 s on 16 vCPUs (Intel Xeon).", "Together these used 8.3 vCPU-minutes."]}}